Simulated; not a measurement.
{"formula": "CaBi4Si3O13", "space_group": "P6_3", "property": "effective masses", "method": {"name": "r²SCAN without spin–orbit coupling or phonons, as the bare bands' conductivity masses, averaged over each edge's carriers at 300 K", "program": "The DFT code and BoltzTraP2 26.3.1", "known_error": "Without spin–orbit coupling, masses in compounds of Tl, Pb, Bi, Po or At can be far off, and in our tests on two lead chalcogenides were about four times the measured ones or more."}, "notes": ["A carrier's mass is the harmonic mean over directions.", "The distance to the next band is the least at one k-point, among the states within 0.1 eV of the edge.", "Spin–orbit coupling on its heavy atoms can change the masses markedly.", "Coordinates of k are in the reciprocal axes of the conventional cell.", "The remaining notes are on the crystal's structure and ground state.", "With spin–orbit coupling a gap in r²SCAN is usually too narrow, so it needn't be nearer the real one than the gap without."], "caution": "The crystal's structure or ground state is in some doubt; see the notes after the results.", "values": {"electron_mass_mₑ": 2.4, "electron_masses_by_direction_mₑ": {"in the ab plane": 3.0, "along c": 1.8}, "electron_density_of_states_mass_mₑ": 4.6, "effective_density_of_conduction_states_at_300_K_per_cm3": 2.5e+20, "conduction_bottom_at": "M", "distance_to_the_next_conduction_band_eV": 0.0, "hole_mass_mₑ": 2.3, "hole_masses_by_direction_mₑ": {"in the ab plane": 3.3, "along c": 1.4}, "hole_density_of_states_mass_mₑ": 7.0, "effective_density_of_valence_states_at_300_K_per_cm3": 4.7e+20, "valence_top_at": "near k = (0.44, 0.06, 0.39)", "distance_to_the_next_valence_band_eV": 0.0}, "structure": {"cell": {"a": 9.638, "c": 7.073}, "sites": [["Ca", "2b", "1/3", "2/3", -0.0031], ["Bi", "2b", "1/3", "2/3", 0.4762], ["Bi", "6c", 0.0167, 0.2409, 0.7284], ["Si", "6c", 0.0259, 0.6194, 0.7608], ["O", "2a", 0, 0, 0.1712], ["O", "6c", 0.0759, 0.7428, 0.9411], ["O", "6c", 0.0928, 0.7469, 0.5828], ["O", "6c", 0.1272, 0.5265, 0.7651], ["O", "6c", 0.1649, 0.5032, 0.2512]], "relaxed_in": "r²SCAN", "starting_structure": "a guess, made by putting other elements into another crystal's structure, and relaxing or resizing it with learned potentials"}, "ground_state": {"method": "r²SCAN", "program": "dft", "energy_above_hull_meV_per_atom": 9, "magnetic_order": "none"}, "notes_on_the_results": {"notes": ["The remaining notes are on the crystal's structure and ground state.", "The ground state's band edges weren't searched for again with spin–orbit coupling, so its gap with that may be too wide.", "Without spin–orbit coupling, a wide gap in r²SCAN of an oxide of Bi is typically within about 10% of the measured edge of absorption."]}, "run_times": {"this_property": ["r²SCAN single point with band energies, 6 runs (42 atoms, 36 k-points): from 24 s (bands at 20 k-points) to 4.4 min (bands at 320 k-points) on 16 vCPUs (AMD EPYC), summing to 16 min.", "r²SCAN single point with band energies (42 atoms, 36 k-points, bands at 1 k-point): 42 s on 4 vCPUs (AMD EPYC).", "BoltzTraP2, band interpolation and Boltzmann transport (42 atoms, 10 bands, 631 irreducible k-points): 15 s on 4 vCPUs (AMD EPYC).", "Together these used 4.3 vCPU-hours."]}}